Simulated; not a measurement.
{"formula": "SrBi2Nb2O9", "space_group": "Cmc2_1", "property": "point defect", "of": {"defect": "Bi on Nb's site"}, "method": {"name": "r²SCAN supercell at one k-point, searched from several starting structures in PBEsol, relaxed in VASP, given its energies by single points in our DFT code, corrected for its size, and set against HSE06's band edges", "program": "VASP 6.6.1 for the supercells' structures, with our DFT code for their energies, our DFT code for the band edges and the permittivity, and pydefect 0.10.1 for the correction", "known_error": "This sort of defect wasn't checked systematically, but donors' levels deeper than 0.1 eV were 0.4 eV from measured ones on average, and anion vacancies' 0.6 eV; formation energies were 0.5 eV off for Schottky and Frenkel pairs, nearly all in halides, and a like calculation of neutral oxygen vacancies was 0.8 eV off. All those tests but the oxygen vacancies' had VASP's energies for the supercells, and not our DFT code's. The cells weren't relaxed again in our DFT code, which would usually change the energies only slightly. A capture's relaxation and emission peak are more sensitive to that."}, "notes": ["Charges from +2 to −2 were calculated, in a supercell of 112 atoms whose images lie 11.2 Å apart. There, at one mean-value k-point, away from Γ, VASP relaxed 18 defect structures with PBEsol, and then, with r²SCAN, the best at each charge that the defect held. A relaxation stops, often at its first step in the second functional, once it is predicted to gain under 4 meV more in the first or 8 meV in the second, and that gain is counted. One that runs out of steps may have up to 50 meV left. The size correction (after Kumagai and Oba) uses a static permittivity of 49 to 185 by axis.", "An electron that might trap itself beside it wasn't sought. Only the nearest neighbours are listed, so longer bonds may be left out. In such a compound of Bi and Nb, HSE06's gap may be too wide as well as too narrow, and the levels' depths err with it. The edges' error also passes into the formation energies of charged states, and of those with a shallow or localised carrier."], "caution": "Some of these results are doubtful; see the notes after them.", "values": {"host_band_gap_eV": 3.64, "stable_charges": null, "transition_levels": [{"charges": "0/-2", "above_valence_band_eV": 2.18, "below_conduction_band_eV": 1.46}], "formation_energy_with_fermi_level_at_valence_band_top_eV": {"0": 1.06, "-1": 3.48, "-2": 5.43}, "formation_energy_with_fermi_level_in_mid_gap_eV": 1.06, "growth_for_these_energies": {"favours_the_defect": "most", "chemical_potentials_from_elements_at_0_K_eV": {"Bi": -1.56, "Nb": -8.15}, "in_equilibrium_with": ["O₂ gas at 1000 K and 1 bar", "solid Bi₂O₃ from the Materials Project", "solid Sr₅Nb₄O₁₅ from the Materials Project"]}, "opposite_growth": {"chemical_potentials_from_elements_at_0_K_eV": {"Bi": 0.0, "Nb": -4.81}, "in_equilibrium_with": ["elemental Bi", "solid BiNbO₄ from the Materials Project", "solid SrNb₂O₆ from the Materials Project"], "adds_to_formation_energy_eV": 1.79}, "capture_of_a_carrier": {"charge_before": -2, "captures": "hole", "zero_phonon_line_eV": 1.95, "relaxation_energy_eV": 0.75, "mean_phonon_energy_meV": 69, "huang_rhys_factor": 10.8, "classical_barrier_to_nonradiative_capture_eV": 0.48, "emission_peak_if_radiative_eV": 1.2, "emission_width_at_300_K_eV": 0.58}}, "structure": {"cell": {"a": 24.981, "b": 5.573, "c": 5.591}, "sites": [["Sr", "4a", 0, 0.25, 0], ["Bi", "8b", 0.1998, 0.2188, 0.078], ["Nb", "8b", 0.0835, 0.2504, 0.4966], ["O", "4a", 0, 0.297, 0.4636], ["O", "8b", 0.0675, 0.0188, 0.7378], ["O", "8b", 0.0847, 0.4754, 0.1987], ["O", "8b", 0.1567, 0.1833, 0.4613], ["O", "8b", 0.2501, 0.479, 0.2829]], "relaxed_in": "r²SCAN", "starting_structure": "a calculated one from the Materials Project"}, "ground_state": {"method": "r²SCAN", "program": "our DFT code", "energy_above_hull_meV_per_atom": 0, "magnetic_order": "none"}, "notes_on_the_results": {"notes": ["Aligned by the mean electrostatic potential, HSE06's valence-band top lies 0.58 eV below r²SCAN's, and its conduction-band bottom 0.26 eV above r²SCAN's, whose gap is 2.80 eV with the supercell's settings. These values leave out spin–orbit coupling, which widens the ground state's gap by 0.02 eV. Unless it is said below, a deep level stays put while those edges move, so its depth changes by that edge's shift.", "The formation energies and levels are from single points in our DFT code with r²SCAN, at the same k-point, on the structures that VASP relaxed: the perfect cell's and the defect's at charges of +2, +1, 0, −1 and −2, and also as the trapped hole distorts it. The elements' energies are our DFT code's too, as the chemical potentials are. The structures, the spins, the orbitals that decide which states count and the relaxation that follows a capture are VASP's. So are r²SCAN's own gap and band edges above, and the energy by which the perfect crystal traps a carrier, which therefore compares only roughly with the energies here.", "The level (0/−2) takes more than one electron at once (negative U), and there the charge −1 lies 0.23 eV higher.", "At a charge of 0, it has 6 O at 2.04 to 2.14 Å, where Nb had 6 O at 1.88 to 2.12 Å. At a charge of −2, it has 6 O at 2.16 to 2.46 Å, where Nb had 6 O at 1.88 to 2.12 Å. At a charge of +1 the defect has the localised hole. 71% of its orbital is on one O. The O's 2 bonds to Nb, of 2.13 to 2.15 Å, lengthen by 0.15 Å, and its 4 bonds to Sr, of 2.52 to 3.09 Å, change by between −0.09 and +0.09 Å.", "At a charge of +2 it or the atoms near it can rearrange, but the best such structure that was found misses being stable by 0.12 eV where it comes nearest: it has 6 O at 2.02 to 2.27 Å, where Nb had 6 O at 1.88 to 2.12 Å, and lies 0.3 Å off the site, and one O atom has moved 1.3 Å off its site, and two O have formed a bond of 1.55 Å.", "At a charge of −2 the defect can capture a hole from the valence-band top, which frees 1.95 eV. The atoms then move, by 2.1 amu^½ Å in mass-weighted distance, and give 0.75 eV to phonons, so the emission peaks at 1.20 eV. Of that relaxation, 0.25 eV is the correction for the cell's size, mostly for the ions' polarisation beyond it. The motion and its forces are only those within the cell. By the forces that set off that motion, the phonons' mean energy is 69 meV, and so the Huang–Rhys factor is 11. That makes the band 0.54 eV wide at half its height in the cold, and 0.58 eV at 300 K. The two states' parabolas cross 0.48 eV up, which is the classical barrier to capture without light. Any error in HSE06's gap passes into these energies. This capture is at the level (−1/−2), 1.95 eV above the valence-band top and 1.69 eV below the conduction-band bottom. That isn't among the levels above, since the state at a charge of −1 misses being stable by 0.23 eV where it comes nearest. In that state, with one unpaired electron and 67% of the atoms' spin on four O and one Bi, it has 6 O at 2.13 to 2.29 Å, where Nb had 6 O at 1.88 to 2.12 Å. Stiff modes rule the phonons' mean energy, so the Huang–Rhys factor is a lower bound. The hole is taken from its band's edge, though by this method it first traps itself in this crystal, by 0.55 eV, which would lower the zero-phonon line by as much. In our tests in GaN, this method's emission peaks were 0.15 to 0.9 eV too low.", "A hole traps itself beside it by 0.48 eV, and in the perfect crystal by 0.55 eV, both by VASP, so the defect hardly binds it, and the energy and levels at a charge of +1 aren't counted.", "These numbers aren't settled, and are only for information. With the Fermi level at the valence-band top, the formation energy came out at 0.67 eV at a charge of +2 and 0.55 eV at +1. A localised carrier's energy is from an orbital of the distorted cell without it, and moves with its band edge from r²SCAN to HSE06. Counted from the valence-band top, the runs put the level (+1/0) at 0.51 eV.", "O₂ is taken as no richer than at 1000 K and 1 bar, and all else is at 0 K. With the Fermi level less than 0.93 eV below the conduction-band bottom its energy is below zero, so it would form until it had pushed the Fermi level back.", "With two or more holes, this defect may have a lower structure than the search found, since the atoms around it can then bond or move in more ways than were tried. So the values that this is likeliest to change aren't given, and the others are for the structures that were found.", "The remaining notes are on the crystal's structure and ground state.", "Without spin–orbit coupling, a wide gap in r²SCAN of an oxide of Bi is typically within about 10% of the measured edge of absorption."]}, "run_times": {"this_property": ["Our DFT code, r²SCAN single point (28 atoms, 36 k-points): 16 s on 4 vCPUs (Intel Xeon 6975P-C).", "Our DFT code, HSE06 single point (28 atoms, 36 k-points): 2.2 min on 16 vCPUs (AMD EPYC).", "Our DFT code, HSE06 single point with band energies (28 atoms, 36 k-points, bands at 1 k-point): 3.3 min on 16 vCPUs (AMD EPYC).", "Our DFT code, r²SCAN single point with band energies (28 atoms, 72 k-points, bands at 4 k-points): 15 s on 16 vCPUs (AMD EPYC).", "Our DFT code, r²SCAN DFPT Γ-point phonons, permittivity and Born charges with their ground state (28 atoms, 48 k-points, further k-points of its own for the field's response): 3.0 min on 16 vCPUs (AMD EPYC).", "pydefect, finite-size charge corrections, 27 runs: 2 to 10 s each on 4 vCPUs (AMD EPYC), summing to 95 s.", "Our DFT code, r²SCAN single point, 7 runs (112 atoms, 1 k-point): from 46 s to 3.5 min on 4 vCPUs (Intel Xeon), summing to 13 min.", "Our DFT code, r²SCAN single point with band energies (28 atoms, 72 k-points, bands at 14 k-points): 2.4 min on 4 vCPUs (Intel Xeon).", "Its runs, timed or not, include those on the perfect crystal, and any on an element, but not those behind its hull of competing phases."]}}